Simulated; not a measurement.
{"pair": "B–Ag", "atomic_numbers": [5, 47], "series": ["Short-range repulsion between B and another atom", "Short-range repulsion between Ag and another atom"], "about": "The energy of two neutral atoms as they're pushed together, over that of the separate atoms in the same method. It sets how an ion scatters and slows in plasma etching, sputtering and implantation. Each value is that of the lowest electronic state found with the nuclei at rest. A real collision can be too fast to stay in that state, and can eject electrons, and in a solid the neighbours change the last few eV.", "method": "All-electron calculations in PySCF, spin-unrestricted, with scalar relativity (spin-free X2C), Gaussian nuclei, density fitting and no spin–orbit coupling. The basis is Dyall's uncontracted all-electron triple-zeta one, to which we added even-tempered diffuse functions, and d and f functions in its gaps. It has no counterpoise correction. Of the functionals, r²SCAN is the main one, and only ωB97M-V has a term for dispersion.", "search": "At each distance r²SCAN searched the spins and the numbers of filled σ, π, δ and φ orbitals, in the like double-zeta basis, with real orbitals and the symmetry C2v. It moved one electron at a time, tried the neighbouring distances' configurations and orbitals, and tried opposite spins on the two atoms. The other methods ranked up to twelve of its configurations within 2 eV of its lowest, in that basis. Its own lowest few and each of theirs were then run in the triple-zeta basis, where each method gives its lowest. They all start from r²SCAN's orbitals, so they can miss a state that it puts higher or lacks, as where Hartree–Fock would part the two spins further, or slide into another of the same symmetry. No solution's stability was tested, so one may be a saddle point, and too high. For each free atom, up to eight within 2 eV were run in every method. A d-block atom was also run from every high-spin filling of its s and d orbitals, and of their hybrids. Under about 100 eV, Hartree–Fock then made a like search of its own for the pair, and gives the lower of its two results. MP2 and CCSD(T) weren't run on that search's states.", "correlated_methods": "CCSD(T) is unrestricted MP2 in the triple-zeta basis, plus the difference between CCSD(T) and MP2 in the double-zeta one, without its highest empty orbitals. For the pair it's the lowest over the configurations that are lowest in r²SCAN, ωB97M-V or MP2. A run with an amplitude over 0.6 has broken down, and isn't counted, for the pair or for an atom. CCSD(T) also needs the same Hartree–Fock determinant in both bases. So under 100 eV it isn't given where a jump in the difference between their MP2 correlation energies suggests otherwise, as at about 0.2% of points. MP2 and CCSD(T) correlate the outer 34 of the 52 electrons, and are given only at distances where a gap still lies between those and the rest. In MP2 tests of four heavy pairs that freeze shallow shells, that raised the repulsion by up to 4% at 20 to 110 eV, and by up to 16% at a few eV.", "formulas": "ZBL, Kr–C and Molière aren't calculations of this pair. They're the general screened Coulomb formulas that simulators of sputtering and implantation use, with the last two on Firsov's screening length, as in SDTrimSP's manual (Mutzke et al., report IPP 2019-02).", "numerical_checks": "A sample of 89 pairs was searched again, about twice as widely. Atoms with open d shells are the hardest to search, and there is one such atom in 39 of those pairs, and two in 14. Of the sample's 1845 distances, the second search was over 0.05 eV lower at 5 (at worst by 0.08 eV, for Mg–La at 2.2 Å, or 4% of its energy of 2.11 eV), and the first at 4 (at worst by 0.12 eV, for Br–Zr at 2 Å, or 7.1% of its energy of -1.67 eV). At 24 test geometries of 12 pairs, a much finer grid, exact integrals on the same density, and dropping fewer nearly dependent functions each moved r²SCAN's repulsion by at most 0.004 eV, and at most 0.7%.", "lab_check": "This sort of pair hasn't been checked against measurements, which we have only for pairs of noble gases. Pairs of noble gases missed our check against 26 curves of 14 pairs, which were fitted to the scattering of fast beams between 1954 and 1974, and mostly come from one review (Leonas, Sov. Phys. Usp. 15, 266 (1973)). At the middles of those curves, from 0.4 to 78 eV, r²SCAN's closest approach is off by a mean 5.4% (the mark was 5%, the signed mean is +3.7% and the worst 13%), CCSD(T)'s by 5.4% and the ZBL formula's by 9.7%. In its changes between pairs, of a mean 0.61 Å, r²SCAN is off by 21% (the mark was a third), with the right sign in 219 of the 222 over 0.1 Å.", "free_atoms_in_r²SCAN": {"B": {"spin": 1, "highest_filled_level_eV": -4.58}, "Ag": {"spin": 1, "highest_filled_level_eV": -4.94}}, "energies_eV": [{"distance_Å": 0.125, "r²SCAN": 10715.0, "LDA": 10709.2, "PBE0": 10713.6, "ωB97M-V": 10715.3, "Hartree–Fock": 10716.2, "MP2": 10714.3, "CCSD(T)": 10714.7, "ZBL": 11016.5, "Kr–C": 10838.0, "Molière": 10379.5}, {"distance_Å": 0.15, "r²SCAN": 7780.8, "LDA": 7775.0, "PBE0": 7779.6, "ωB97M-V": 7781.1, "Hartree–Fock": 7782.5, "MP2": 7779.9, "CCSD(T)": 7780.4, "ZBL": 7984.9, "Kr–C": 7842.2, "Molière": 7524.0}, {"distance_Å": 0.2, "r²SCAN": 4605.3, "LDA": 4598.5, "PBE0": 4605.1, "ωB97M-V": 4606.6, "Hartree–Fock": 4611.9, "MP2": 4607.0, "CCSD(T)": 4607.7, "ZBL": 4609.9, "Kr–C": 4540.1, "Molière": 4389.0}, {"distance_Å": 0.25, "r²SCAN": 2924.0, "LDA": 2918.2, "PBE0": 2923.9, "ωB97M-V": 2925.0, "Hartree–Fock": 2929.8, "MP2": 2925.2, "CCSD(T)": 2926.0, "ZBL": 2889.2, "Kr–C": 2866.7, "Molière": 2816.4}, {"distance_Å": 0.3, "r²SCAN": 1921.7, "LDA": 1917.1, "PBE0": 1921.7, "ωB97M-V": 1922.4, "Hartree–Fock": 1925.4, "MP2": 1921.8, "CCSD(T)": 1922.3, "ZBL": 1913.4, "Kr–C": 1914.5, "Molière": 1928.1}, {"distance_Å": 0.35, "r²SCAN": 1307.9, "LDA": 1303.9, "PBE0": 1307.9, "ωB97M-V": 1308.5, "Hartree–Fock": 1310.4, "MP2": 1307.5, "CCSD(T)": 1307.9, "ZBL": 1319.6, "Kr–C": 1330.1, "Molière": 1381.8}, {"distance_Å": 0.4, "r²SCAN": 922.4, "LDA": 918.7, "PBE0": 922.5, "ωB97M-V": 923.1, "Hartree–Fock": 924.4, "MP2": 922.1, "CCSD(T)": 922.3, "ZBL": 939.5, "Kr–C": 952.0, "Molière": 1023.8}, {"distance_Å": 0.45, "r²SCAN": 672.6, "LDA": 669.0, "PBE0": 672.6, "ωB97M-V": 673.3, "Hartree–Fock": 674.3, "MP2": 672.3, "CCSD(T)": 672.5, "ZBL": 686.2, "Kr–C": 697.7, "Molière": 777.4}, {"distance_Å": 0.5, "r²SCAN": 504.0, "LDA": 500.5, "PBE0": 504.0, "ωB97M-V": 504.7, "Hartree–Fock": 505.6, "MP2": 503.9, "CCSD(T)": 504.0, "ZBL": 511.9, "Kr–C": 521.3, "Molière": 601.3}, {"distance_Å": 0.6, "r²SCAN": 295.4, "LDA": 292.2, "PBE0": 295.5, "ωB97M-V": 296.1, "Hartree–Fock": 297.4, "MP2": 295.7, "CCSD(T)": 295.9, "ZBL": 299.6, "Kr–C": 305.0, "Molière": 374.1}, {"distance_Å": 0.7, "r²SCAN": 170.4, "LDA": 167.7, "PBE0": 170.4, "ωB97M-V": 170.7, "Hartree–Fock": 172.8, "MP2": 170.3, "CCSD(T)": 170.6, "ZBL": 184.6, "Kr–C": 187.5, "Molière": 241.2}, {"distance_Å": 0.8, "r²SCAN": 98.08, "LDA": 95.91, "PBE0": 98.11, "ωB97M-V": 98.24, "Hartree–Fock": 99.96, "MP2": 97.8, "CCSD(T)": 98.13, "ZBL": 118.2, "Kr–C": 119.7, "Molière": 159.3}, {"distance_Å": 0.9, "r²SCAN": 57.34, "LDA": 55.52, "PBE0": 57.46, "ωB97M-V": 57.49, "Hartree–Fock": 59.13, "MP2": 57.03, "CCSD(T)": 57.38, "ZBL": 77.98, "Kr–C": 78.76, "Molière": 107.0}, {"distance_Å": 1.0, "r²SCAN": 34.07, "LDA": 32.46, "PBE0": 34.27, "ωB97M-V": 34.25, "Hartree–Fock": 35.97, "MP2": 33.73, "CCSD(T)": 34.15, "ZBL": 52.66, "Kr–C": 53.03, "Molière": 72.82}, {"distance_Å": 1.1, "r²SCAN": 20.37, "LDA": 18.87, "PBE0": 20.63, "ωB97M-V": 20.6, "Hartree–Fock": 22.46, "MP2": 19.99, "CCSD(T)": 20.48, "ZBL": 36.27, "Kr–C": 36.38, "Molière": 50.07}, {"distance_Å": 1.2, "r²SCAN": 11.99, "LDA": 10.57, "PBE0": 12.31, "ωB97M-V": 12.29, "Hartree–Fock": 14.3, "MP2": 11.56, "CCSD(T)": 12.14, "ZBL": 25.41, "Kr–C": 25.32, "Molière": 34.73}, {"distance_Å": 1.3, "r²SCAN": 6.705, "LDA": 5.338, "PBE0": 7.063, "ωB97M-V": 7.071, "Hartree–Fock": 9.198, "MP2": 6.217, "CCSD(T)": 6.868, "ZBL": 18.07, "Kr–C": 17.82, "Molière": 24.25}, {"distance_Å": 1.4, "r²SCAN": 3.3, "LDA": 1.993, "PBE0": 3.686, "ωB97M-V": 3.718, "Hartree–Fock": 5.901, "MP2": 2.776, "CCSD(T)": 3.463, "ZBL": 13.03, "Kr–C": 12.67, "Molière": 17.04}, {"distance_Å": 1.5, "r²SCAN": 1.099, "LDA": -0.143, "PBE0": 1.495, "ωB97M-V": 1.545, "Hartree–Fock": 3.715, "MP2": 0.591, "CCSD(T)": 1.25, "ZBL": 9.509, "Kr–C": 9.071, "Molière": 12.03}, {"distance_Å": 1.6, "r²SCAN": -0.305, "LDA": -1.479, "PBE0": 0.084, "ωB97M-V": 0.142, "Hartree–Fock": 2.229, "MP2": -0.737, "CCSD(T)": -0.17, "ZBL": 7.022, "Kr–C": 6.537, "Molière": 8.533}, {"distance_Å": 1.8, "r²SCAN": -1.682, "LDA": -2.721, "PBE0": -1.341, "ωB97M-V": -1.301, "Hartree–Fock": 0.512, "MP2": -1.869, "CCSD(T)": -1.569, "ZBL": 3.952, "Kr–C": 3.445, "Molière": 4.342}], "closest_approach": {"about": "The turning point of a head-on collision with that energy in the centre-of-mass frame, by interpolating each method's energies.", "values": [{"energy_eV": 1, "distance_Å": {"r²SCAN": 1.506, "LDA": 1.441, "PBE0": 1.53, "ωB97M-V": 1.534, "Hartree–Fock": 1.719, "MP2": 1.477, "CCSD(T)": 1.515, "ZBL": 2.337, "Kr–C": 2.199, "Molière": 2.247}, "formulas'_errors_in_%_of_r²SCAN's_distance": {"ZBL": 55.2, "Kr–C": 46.1, "Molière": 49.2}, "of_the_methods_but_Hartree–Fock": {"spread_in_%_of_r²SCAN's_distance": 6.2, "against_ZBL": "all stop the atoms closer together"}}, {"energy_eV": 3, "distance_Å": {"r²SCAN": 1.411, "LDA": 1.365, "PBE0": 1.427, "ωB97M-V": 1.429, "Hartree–Fock": 1.544, "MP2": 1.392, "CCSD(T)": 1.418, "ZBL": 1.901, "Kr–C": 1.844, "Molière": 1.911}, "formulas'_errors_in_%_of_r²SCAN's_distance": {"ZBL": 34.7, "Kr–C": 30.6, "Molière": 35.4}, "of_the_methods_but_Hartree–Fock": {"spread_in_%_of_r²SCAN's_distance": 4.5, "against_ZBL": "all stop the atoms closer together"}}, {"energy_eV": 10, "distance_Å": {"r²SCAN": 1.233, "LDA": 1.209, "PBE0": 1.239, "ωB97M-V": 1.238, "Hartree–Fock": 1.281, "MP2": 1.225, "CCSD(T)": 1.235, "ZBL": 1.484, "Kr–C": 1.471, "Molière": 1.554}, "formulas'_errors_in_%_of_r²SCAN's_distance": {"ZBL": 20.4, "Kr–C": 19.3, "Molière": 26.0}, "of_the_methods_but_Hartree–Fock": {"spread_in_%_of_r²SCAN's_distance": 2.4, "against_ZBL": "all stop the atoms closer together"}}, {"energy_eV": 30, "distance_Å": {"r²SCAN": 1.025, "LDA": 1.015, "PBE0": 1.026, "ωB97M-V": 1.026, "Hartree–Fock": 1.038, "MP2": 1.023, "CCSD(T)": 1.025, "ZBL": 1.153, "Kr–C": 1.153, "Molière": 1.241}, "formulas'_errors_in_%_of_r²SCAN's_distance": {"ZBL": 12.5, "Kr–C": 12.5, "Molière": 21.1}, "of_the_methods_but_Hartree–Fock": {"spread_in_%_of_r²SCAN's_distance": 1.1, "against_ZBL": "all stop the atoms closer together"}}, {"energy_eV": 100, "distance_Å": {"r²SCAN": 0.796, "LDA": 0.792, "PBE0": 0.796, "ωB97M-V": 0.797, "Hartree–Fock": 0.8, "MP2": 0.796, "CCSD(T)": 0.797, "ZBL": 0.839, "Kr–C": 0.842, "Molière": 0.917}, "formulas'_errors_in_%_of_r²SCAN's_distance": {"ZBL": 5.4, "Kr–C": 5.7, "Molière": 15.2}, "of_the_methods_but_Hartree–Fock": {"spread_in_%_of_r²SCAN's_distance": 0.5, "against_ZBL": "all stop the atoms closer together"}}, {"energy_eV": 300, "distance_Å": {"r²SCAN": 0.597, "LDA": 0.595, "PBE0": 0.597, "ωB97M-V": 0.598, "Hartree–Fock": 0.598, "MP2": 0.597, "CCSD(T)": 0.597, "ZBL": 0.6, "Kr–C": 0.603, "Molière": 0.649}, "formulas'_errors_in_%_of_r²SCAN's_distance": {"ZBL": 0.4, "Kr–C": 1.0, "Molière": 8.8}, "of_the_methods_but_Hartree–Fock": {"spread_in_%_of_r²SCAN's_distance": 0.4, "against_ZBL": "all stop the atoms closer together"}}, {"energy_eV": 1000, "distance_Å": {"r²SCAN": 0.388, "LDA": 0.3874, "PBE0": 0.388, "ωB97M-V": 0.3881, "Hartree–Fock": 0.3883, "MP2": 0.3879, "CCSD(T)": 0.388, "ZBL": 0.3905, "Kr–C": 0.3924, "Molière": 0.4041}, "formulas'_errors_in_%_of_r²SCAN's_distance": {"ZBL": 0.7, "Kr–C": 1.1, "Molière": 4.2}, "of_the_methods_but_Hartree–Fock": {"spread_in_%_of_r²SCAN's_distance": 0.2, "against_ZBL": "all stop the atoms closer together"}}, {"energy_eV": 3000, "distance_Å": {"r²SCAN": 0.247, "LDA": 0.2468, "PBE0": 0.247, "ωB97M-V": 0.2471, "Hartree–Fock": 0.2473, "MP2": 0.2471, "CCSD(T)": 0.2471, "ZBL": 0.2457, "Kr–C": 0.2447, "Molière": 0.2423}, "formulas'_errors_in_%_of_r²SCAN's_distance": {"ZBL": -0.5, "Kr–C": -0.9, "Molière": -1.9}, "of_the_methods_but_Hartree–Fock": {"spread_in_%_of_r²SCAN's_distance": 0.1, "against_ZBL": "all stop the atoms farther apart"}}]}, "momentum_transfer_cross_section": {"about": "The classical scattering integral of 1 − cos θ over the impact area, at that energy in the centre-of-mass frame, by our own quadrature. A calculated curve counts only where it's positive, so the pair's attraction is left out. The nuclear stopping is the energy that the moving atom loses to one at rest, integrated over the impact area, and so is that area times half its loss in a head-on collision. It's for the elements' mean masses, and leaves out electronic stopping.", "values": [{"energy_eV": 100, "area_Å²": {"r²SCAN": 2.35, "LDA": 2.33, "PBE0": 2.35, "ωB97M-V": 2.35, "MP2": 2.35, "CCSD(T)": 2.35, "ZBL": 2.72, "Kr–C": 2.73, "Molière": 3.23}, "formulas'_errors_in_%_of_r²SCAN's_area": {"ZBL": 15.4, "Kr–C": 16.1, "Molière": 37.1}, "nuclear_stopping": {"B on Ag": {"energy_in_the_laboratory_eV": 110, "eV_Å²": {"r²SCAN": 42.9, "ZBL": 49.5}}, "Ag on B": {"energy_in_the_laboratory_eV": 1098, "eV_Å²": {"r²SCAN": 428.0, "ZBL": 494.0}}}}, {"energy_eV": 300, "area_Å²": {"r²SCAN": 1.39, "LDA": 1.38, "PBE0": 1.39, "ωB97M-V": 1.39, "MP2": 1.39, "CCSD(T)": 1.39, "ZBL": 1.44, "Kr–C": 1.46, "Molière": 1.72}, "formulas'_errors_in_%_of_r²SCAN's_area": {"ZBL": 3.9, "Kr–C": 4.9, "Molière": 23.8}, "nuclear_stopping": {"B on Ag": {"energy_in_the_laboratory_eV": 330, "eV_Å²": {"r²SCAN": 76.0, "ZBL": 78.9}}, "Ag on B": {"energy_in_the_laboratory_eV": 3294, "eV_Å²": {"r²SCAN": 758.0, "ZBL": 787.0}}}}, {"energy_eV": 1000, "area_Å²": {"r²SCAN": 0.643, "LDA": 0.641, "PBE0": 0.643, "ωB97M-V": 0.644, "MP2": 0.644, "CCSD(T)": 0.643, "ZBL": 0.647, "Kr–C": 0.655, "Molière": 0.728}, "formulas'_errors_in_%_of_r²SCAN's_area": {"ZBL": 0.5, "Kr–C": 1.8, "Molière": 13.1}, "nuclear_stopping": {"B on Ag": {"energy_in_the_laboratory_eV": 1100, "eV_Å²": {"r²SCAN": 117.0, "ZBL": 118.0}}, "Ag on B": {"energy_in_the_laboratory_eV": 10979, "eV_Å²": {"r²SCAN": 1170.0, "ZBL": 1180.0}}}}, {"energy_eV": 3000, "area_Å²": {"r²SCAN": 0.277, "LDA": 0.276, "PBE0": 0.276, "ωB97M-V": 0.277, "MP2": 0.277, "CCSD(T)": 0.277, "ZBL": 0.275, "Kr–C": 0.276, "Molière": 0.282}, "formulas'_errors_in_%_of_r²SCAN's_area": {"ZBL": -0.5, "Kr–C": -0.2, "Molière": 2.0}, "nuclear_stopping": {"B on Ag": {"energy_in_the_laboratory_eV": 3301, "eV_Å²": {"r²SCAN": 151.0, "ZBL": 150.0}}, "Ag on B": {"energy_in_the_laboratory_eV": 32936, "eV_Å²": {"r²SCAN": 1510.0, "ZBL": 1500.0}}}}]}, "electronic_states": {"about": "In r²SCAN. The screening is the energy as a share of the bare nuclei's repulsion. The spin is the excess of electrons with one spin over those with the other, or 2S. Where S² is well over S(S + 1), the determinant mixes several spin states, and its spin needn't be the true ground state's. Other methods' spins are given where their lowest configuration's differs. A dipole is positive if the second atom's end is. The next configuration's energy is over the lowest's, and is given only where one that was run lies within 1 eV. It has to differ in its numbers of σ, π, δ or φ electrons, or of doubly filled orbitals.", "values": [{"distance_Å": 0.125, "screening": 0.396, "electrons": "22 σ, 22 π, 8 δ", "spin": 2, "S²": 2.01, "highest_filled_level_eV": -6.01, "dipole_D": -0.74, "starts_tried": 9}, {"distance_Å": 0.15, "screening": 0.345, "electrons": "22 σ, 22 π, 8 δ", "spin": 2, "S²": 2.01, "highest_filled_level_eV": -6.03, "dipole_D": -0.8, "starts_tried": 11}, {"distance_Å": 0.2, "screening": 0.272, "electrons": "22 σ, 22 π, 8 δ", "spin": 2, "S²": 2.02, "highest_filled_level_eV": -5.28, "dipole_D": -0.03, "starts_tried": 14}, {"distance_Å": 0.25, "screening": 0.216, "electrons": "22 σ, 22 π, 8 δ", "spin": 2, "S²": 2.01, "highest_filled_level_eV": -4.46, "dipole_D": 0.96, "next_configuration_eV": 0.41, "starts_tried": 10}, {"distance_Å": 0.3, "screening": 0.17, "electrons": "22 σ, 22 π, 8 δ", "spin": 2, "S²": 2.03, "highest_filled_level_eV": -4.57, "dipole_D": 0.53, "next_configuration_eV": 0.86, "starts_tried": 10}, {"distance_Å": 0.35, "screening": 0.135, "electrons": "22 σ, 22 π, 8 δ", "spin": 2, "S²": 2.04, "highest_filled_level_eV": -4.74, "dipole_D": -0.01, "starts_tried": 10}, {"distance_Å": 0.4, "screening": 0.109, "electrons": "22 σ, 22 π, 8 δ", "spin": 2, "S²": 2.04, "highest_filled_level_eV": -4.88, "dipole_D": -0.45, "starts_tried": 10}, {"distance_Å": 0.45, "screening": 0.0894, "electrons": "22 σ, 22 π, 8 δ", "spin": 2, "S²": 2.04, "highest_filled_level_eV": -4.99, "dipole_D": -0.78, "starts_tried": 10}, {"distance_Å": 0.5, "screening": 0.0745, "electrons": "22 σ, 22 π, 8 δ", "spin": 2, "S²": 2.04, "highest_filled_level_eV": -5.06, "dipole_D": -1.04, "starts_tried": 11}, {"distance_Å": 0.6, "screening": 0.0524, "electrons": "23 σ, 21 π, 8 δ", "spin": 2, "S²": 2.01, "highest_filled_level_eV": -4.25, "dipole_D": -2.47, "spin_in_other_methods": {"Hartree–Fock": 4}, "next_configuration_eV": 0.27, "starts_tried": 16}, {"distance_Å": 0.7, "screening": 0.0353, "electrons": "24 σ, 20 π, 8 δ", "spin": 0, "S²": 0.0, "highest_filled_level_eV": -4.33, "dipole_D": -2.71, "spin_in_other_methods": {"Hartree–Fock": 2}, "next_configuration_eV": 0.53, "starts_tried": 8}, {"distance_Å": 0.8, "screening": 0.0232, "electrons": "24 σ, 20 π, 8 δ", "spin": 0, "S²": 0.0, "highest_filled_level_eV": -4.29, "dipole_D": -2.39, "spin_in_other_methods": {"Hartree–Fock": 2}, "next_configuration_eV": 0.49, "starts_tried": 7}, {"distance_Å": 0.9, "screening": 0.0152, "electrons": "24 σ, 20 π, 8 δ", "spin": 0, "S²": 0.0, "highest_filled_level_eV": -4.34, "dipole_D": -2.03, "spin_in_other_methods": {"Hartree–Fock": 2}, "next_configuration_eV": 0.43, "starts_tried": 7}, {"distance_Å": 1.0, "screening": 0.0101, "electrons": "24 σ, 20 π, 8 δ", "spin": 0, "S²": 0.0, "highest_filled_level_eV": -4.44, "dipole_D": -1.61, "spin_in_other_methods": {"Hartree–Fock": 2}, "next_configuration_eV": 0.37, "starts_tried": 10}, {"distance_Å": 1.1, "screening": 0.00662, "electrons": "24 σ, 20 π, 8 δ", "spin": 0, "S²": 0.0, "highest_filled_level_eV": -4.54, "dipole_D": -1.17, "spin_in_other_methods": {"Hartree–Fock": 2}, "next_configuration_eV": 0.31, "starts_tried": 10}, {"distance_Å": 1.2, "screening": 0.00425, "electrons": "24 σ, 20 π, 8 δ", "spin": 0, "S²": 0.0, "highest_filled_level_eV": -4.63, "dipole_D": -0.72, "spin_in_other_methods": {"Hartree–Fock": 2}, "next_configuration_eV": 0.26, "starts_tried": 11}, {"distance_Å": 1.3, "screening": 0.00258, "electrons": "24 σ, 20 π, 8 δ", "spin": 0, "S²": 0.0, "highest_filled_level_eV": -4.71, "dipole_D": -0.29, "spin_in_other_methods": {"Hartree–Fock": 2}, "next_configuration_eV": 0.24, "starts_tried": 11}, {"distance_Å": 1.4, "screening": 0.00137, "electrons": "24 σ, 20 π, 8 δ", "spin": 0, "S²": 0.0, "highest_filled_level_eV": -4.78, "dipole_D": 0.12, "spin_in_other_methods": {"Hartree–Fock": 2}, "next_configuration_eV": 0.24, "starts_tried": 11}, {"distance_Å": 1.5, "screening": 0.000487, "electrons": "24 σ, 20 π, 8 δ", "spin": 0, "S²": 0.0, "highest_filled_level_eV": -4.82, "dipole_D": 0.48, "spin_in_other_methods": {"Hartree–Fock": 2}, "next_configuration_eV": 0.25, "starts_tried": 11}, {"distance_Å": 1.6, "screening": -0.000144, "electrons": "24 σ, 20 π, 8 δ", "spin": 0, "S²": 0.0, "highest_filled_level_eV": -4.85, "dipole_D": 0.78, "spin_in_other_methods": {"Hartree–Fock": 2}, "next_configuration_eV": 0.27, "starts_tried": 11}, {"distance_Å": 1.8, "screening": -0.000894, "electrons": "24 σ, 20 π, 8 δ", "spin": 0, "S²": 0.0, "highest_filled_level_eV": -4.88, "dipole_D": 1.19, "spin_in_other_methods": {"Hartree–Fock": 2}, "next_configuration_eV": 0.33, "starts_tried": 11}]}, "convergence_with_the_basis": [{"distance_Å": 0.25, "r²SCAN_eV": {"double_zeta": 2930.0, "triple_zeta": 2924.0, "quadruple_zeta": 2922.9}, "triple_over_quadruple_in_%": 0.0}, {"distance_Å": 0.6, "r²SCAN_eV": {"double_zeta": 298.5, "triple_zeta": 295.4, "quadruple_zeta": 294.9}, "triple_over_quadruple_in_%": 0.2}, {"distance_Å": 1.0, "r²SCAN_eV": {"double_zeta": 35.07, "triple_zeta": 34.07, "quadruple_zeta": 33.96}, "triple_over_quadruple_in_%": 0.3}, {"distance_Å": 1.4, "r²SCAN_eV": {"double_zeta": 3.6, "triple_zeta": 3.3, "quadruple_zeta": 3.26}, "triple_over_quadruple_in_%": 1.2}], "against_VASP": {"about": "How close VASP's PAW files can come. These are other runs than those above: r²SCAN without spin and with Fermi smearing of 0.3 eV, for the pair and its atoms, so that both codes treat spin and occupations alike. The values are free energies. VASP had its PBE-made files, a cubic box of 11 Å and the stated cutoff. Its error is against PySCF with all electrons, and includes those of its frozen cores, its overlapping spheres, its cutoff and its box, and that of PySCF's basis. The box's reached 3.5% in tests with Cs, at 3 eV. VASP's error is given as a percentage only where the all-electron repulsion is over 3 eV. A null is a run that didn't converge or finish, as VASP's may not where its spheres overlap far.", "values": [{"distance_Å": 0.7, "all_electrons_eV": 170.3, "VASP_eV": {"B and Ag at 400 eV": 128.4, "B and Ag_pv at 400 eV": 177.7, "B_h_GW and Ag_sv_GW at 900 eV": 107.0}, "error_in_%": {"B and Ag at 400 eV": -24.6, "B and Ag_pv at 400 eV": 4.3, "B_h_GW and Ag_sv_GW at 900 eV": -37.2}}, {"distance_Å": 0.8, "all_electrons_eV": 97.99, "VASP_eV": {"B and Ag at 400 eV": 83.68, "B and Ag_pv at 400 eV": 107.0, "B_h_GW and Ag_sv_GW at 900 eV": 72.1}, "error_in_%": {"B and Ag at 400 eV": -14.6, "B and Ag_pv at 400 eV": 9.2, "B_h_GW and Ag_sv_GW at 900 eV": -26.4}}, {"distance_Å": 0.9, "all_electrons_eV": 57.23, "VASP_eV": {"B and Ag at 400 eV": 54.47, "B and Ag_pv at 400 eV": 63.76, "B_h_GW and Ag_sv_GW at 900 eV": 48.34}, "error_in_%": {"B and Ag at 400 eV": -4.8, "B and Ag_pv at 400 eV": 11.4, "B_h_GW and Ag_sv_GW at 900 eV": -15.5}}, {"distance_Å": 1.0, "all_electrons_eV": 33.95, "VASP_eV": {"B and Ag at 400 eV": 34.81, "B and Ag_pv at 400 eV": 37.76, "B_h_GW and Ag_sv_GW at 900 eV": 31.55}, "error_in_%": {"B and Ag at 400 eV": 2.5, "B and Ag_pv at 400 eV": 11.2, "B_h_GW and Ag_sv_GW at 900 eV": -7.1}}, {"distance_Å": 1.1, "all_electrons_eV": 20.22, "VASP_eV": {"B and Ag at 400 eV": 21.73, "B and Ag_pv at 400 eV": 22.24, "B_h_GW and Ag_sv_GW at 900 eV": 19.79}, "error_in_%": {"B and Ag at 400 eV": 7.4, "B and Ag_pv at 400 eV": 10.0, "B_h_GW and Ag_sv_GW at 900 eV": -2.1}}, {"distance_Å": 1.2, "all_electrons_eV": 11.83, "VASP_eV": {"B and Ag at 400 eV": 13.05, "B and Ag_pv at 400 eV": 12.88, "B_h_GW and Ag_sv_GW at 900 eV": 11.81}, "error_in_%": {"B and Ag at 400 eV": 10.3, "B and Ag_pv at 400 eV": 8.9, "B_h_GW and Ag_sv_GW at 900 eV": -0.2}}, {"distance_Å": 1.3, "all_electrons_eV": 6.539, "VASP_eV": {"B and Ag at 400 eV": 7.311, "B and Ag_pv at 400 eV": 7.088, "B_h_GW and Ag_sv_GW at 900 eV": 6.548}, "error_in_%": {"B and Ag at 400 eV": 11.8, "B and Ag_pv at 400 eV": 8.4, "B_h_GW and Ag_sv_GW at 900 eV": 0.1}}, {"distance_Å": 1.4, "all_electrons_eV": 3.139, "VASP_eV": {"B and Ag at 400 eV": 3.555, "B and Ag_pv at 400 eV": 3.424, "B_h_GW and Ag_sv_GW at 900 eV": 3.135}, "error_in_%": {"B and Ag at 400 eV": 13.2, "B and Ag_pv at 400 eV": 9.1, "B_h_GW and Ag_sv_GW at 900 eV": -0.1}}, {"distance_Å": 1.5, "all_electrons_eV": 0.95, "VASP_eV": {"B and Ag at 400 eV": 1.149, "B and Ag_pv at 400 eV": 1.084, "B_h_GW and Ag_sv_GW at 900 eV": 0.939}}, {"distance_Å": 1.6, "all_electrons_eV": -0.44, "VASP_eV": {"B and Ag at 400 eV": -0.359, "B and Ag_pv at 400 eV": -0.389, "B_h_GW and Ag_sv_GW at 900 eV": -0.451}}, {"distance_Å": 1.8, "all_electrons_eV": -1.792, "VASP_eV": {"B and Ag at 400 eV": -1.799, "B and Ag_pv at 400 eV": -1.796, "B_h_GW and Ag_sv_GW at 900 eV": -1.798}}]}, "run_times": ["a free atom's levels in PySCF, in r²SCAN and then Hartree–Fock, to choose its frozen core, 2 runs (1 atoms): 2 to 4 s each on 16 vCPUs (AMD EPYC).", "all-electron runs of a free atom in PySCF: a search of its configurations in r²SCAN, and then LDA, PBE0, ωB97M-V, Hartree–Fock, MP2 and CCSD(T), 2 runs (1 atoms): 6 to 162 s each on 16 vCPUs (AMD EPYC).", "all-electron runs of the pair at each distance in PySCF: a search of its configurations in r²SCAN, and then LDA, PBE0, ωB97M-V, Hartree–Fock, MP2 and CCSD(T) (2 atoms): 1,542 s on 32 vCPUs (Intel Xeon).", "a search of the pair's configurations, in all-electron Hartree–Fock in PySCF (2 atoms): 277 s on 16 vCPUs (AMD EPYC).", "all-electron runs of a free atom in PySCF, from each high-spin filling of its s and d orbitals: r²SCAN, LDA, PBE0, ωB97M-V, Hartree–Fock, MP2 and CCSD(T) (1 atoms): 77 s on 16 vCPUs (AMD EPYC).", "all-electron r²SCAN single points without spin in PySCF, of the pair and its atoms (2 atoms): 78 s on 16 vCPUs (AMD EPYC)."]}